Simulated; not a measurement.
{"formula": "Ti2PdAs2", "space_group": "P6_3/mmc", "property": "electric field gradients and quadrupole couplings", "method": {"name": "r²SCAN", "program": "dft", "known_error": "In our tests on 74 crystals, 83 quadrupole couplings of various elements lay typically 10% from the measured ones, and within 25% four times in five, though small ones can be far off."}, "notes": ["The gradients are for atoms at rest. Vzz is the tensor's principal value of largest size. A coupling is the size of eQVzz/h, for the isotope's tabulated quadrupole moment Q (Stone, IAEA, INDC(NDS)-0833, 2021). A site's number counts its element's sites in the structure's order."], "caution": "Some of these results are doubtful; see the notes after them.", "values": {"sites": {"Ti": {"Vzz_1e21_V_per_m2": -0.74, "asymmetry": 0.0, "isotope": "49Ti", "quadrupole_coupling_size_MHz": 4.41, "highest_NQR_line_MHz": 0.945}, "Pd": {"Vzz_1e21_V_per_m2": null}, "As1": {"Vzz_1e21_V_per_m2": 7.49, "asymmetry": 0.0, "Vzz_axis": "along c", "isotope": "75As", "quadrupole_coupling_size_MHz": 56.3, "highest_NQR_line_MHz": 28.2}, "As2": {"Vzz_1e21_V_per_m2": -2.98, "asymmetry": 0.0, "Vzz_axis": "along c", "isotope": "75As", "quadrupole_coupling_size_MHz": 22.4, "highest_NQR_line_MHz": 11.2}}}, "structure": {"cell": {"a": 4.026, "c": 12.008}, "sites": [["Ti", "4f", "1/3", "2/3", 0.6045], ["Pd", "2b", 0, 0, 0.25], ["As", "2a", 0, 0, 0], ["As", "2c", "1/3", "2/3", 0.25]], "relaxed_in": "r²SCAN", "starting_structure": "a guess, made by putting other elements into a known structure and scaling its cell"}, "ground_state": {"method": "r²SCAN", "program": "dft", "energy_above_hull_meV_per_atom": 203, "magnetic_order": "none"}, "notes_on_the_results": {"notes": ["In 10²¹ V/m², Vzz comes out as +1.26 (asymmetry 0.00) at Pd. That isn't given as a value, since it's what is left of large parts that cancel, on which our codes have disagreed.", "By Löwdin's projections, As1's p orbital along the axis of Vzz holds 1.27 electrons, and the two across it 1.36 each on average; As2's p orbital along the axis of Vzz holds 1.37 electrons, and the two across it 1.28 each on average. These counts move charge from anions to cations, so they compare only between sites with like neighbours, and to about 0.03 electron. In our tests an imbalance of under 0.2 electron followed the gradient poorly.", "At Ti, a coarser mesh of k-points may change the gradient by up to a quarter, or by 0.04 × 10²¹ V/m² where it is small."]}, "run_times": {"this_property": ["r²SCAN single point with electric field gradients (10 atoms, 2,800 k-points): 13 s on 16 vCPUs (AMD EPYC).", "r²SCAN single point with electric field gradients (10 atoms, 1,536 k-points): 31 s on 4 vCPUs (AMD EPYC).", "r²SCAN single point (10 atoms, 576 k-points): 16 s on 4 vCPUs (AMD EPYC).", "Together these used 6.6 vCPU-minutes."]}}